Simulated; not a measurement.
{"formula": "Ta", "space_group": "Im-3m", "property": "sound speeds, the Debye temperature, and rough estimates of the thermal conductivity", "method": {"name": "Christoffel's equation for sound, starting from the crystal as relaxed in vdW-DF3-opt2", "program": "VASP 6.6.1", "run_in": "vdW-DF3-opt2", "by_quantity": ["Debye temperature, longitudinal speed of sound, transverse speed of sound: vdW-DF3-opt2, from the elastic constants"], "in_general": "The elastic constants, from strained cells in the ground state's own method, give the speeds and the Debye temperature. Cahill's model gives the conductivity of a glass, and Slack's formula a rough one for the crystal, with no scattering calculated and the anharmonicity guessed from Poisson's ratio. In our test on 51 measured crystals, with r²SCAN's elastic constants, Slack's was typically off by a factor of 2.6, either way. The ground state's own program gives the stresses. Our own scripts fit the elastic constants to them, and apply the published formulas."}, "values": {"longitudinal_sound_speed_of_a_polycrystal_in_km/s": 4.16, "shear_sound_speed_of_a_polycrystal_in_km/s": 1.95, "Debye_mean_of_the_sound_speeds_in_km/s": 2.2, "highest_sound_speed_in_any_direction_in_km/s": 4.23, "lowest_sound_speed_in_any_direction_in_km/s": 1.8, "acoustic_impedance_of_a_polycrystal_in_MRayl": 69.9, "Debye_temperature_from_the_elastic_constants_in_K": 250, "least_lattice_thermal_conductivity_at_300_K_by_Cahill's_model_in_W/(m_K)": 0.62, "lattice_thermal_conductivity_at_300_K_by_Slack's_formula_in_W/(m_K)": null}, "structure": {"cell": {"a": 3.294}, "sites": [["Ta", "2a", 0, 0, 0]], "relaxed_in": "vdW-DF3-opt2", "starting_structure": "a measured one from the Crystallography Open Database"}, "notes_on_the_results": {"notes": ["Sound, from the elastic constants by VASP's vdW-DF3-opt2: in a polycrystal 4.16 km/s lengthwise and 1.95 in shear, from a bulk modulus of 205 GPa, a shear modulus of 64.3 GPa and a density of 16.82 g/cm³. Its acoustic impedance is 69.9 MRayl.", "The three waves' speeds in km/s are 4.06, 2.07 and 2.07 along a. Over all directions they range from 1.80 to 4.23.", "Debye temperature: 250 K, from a mean speed of 2.20 km/s, which is over the single crystal's directions and weights the slowest waves most.", "Cahill's model gives 0.62 W/(m K) at 300 K for the conductivity that its lattice would have as a glass, which is roughly the least that it could have.", "In vdW-DF3-opt2 it is a metal, whose electrons carry and scatter heat, so Slack's estimate is left out."]}, "run_times": {"this_calculation": ["The learned potential PET-OMat, finite-difference Hessian to precondition DFT's relaxation, 2 runs (1 atom): 1 s each on 4 vCPUs (AMD EPYC).", "VASP, vdW-DF3-opt2 relaxation in a fixed cell for the elastic constants, 2 runs (1 atom, 29×29×29 k-mesh, 1 step): 68 to 82 s each on 16 vCPUs (AMD EPYC).", "Together these used 40 vCPU-minutes."]}}